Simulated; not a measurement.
{"formula": "AgNb3O8", "space_group": "Ibam", "property": "Seebeck coefficient against doping and temperature", "of": {"carriers": "holes"}, "method": {"name": "Boltzmann equation at a constant relaxation time, on r²SCAN's bands with spin–orbit coupling", "program": "The DFT code and BoltzTraP2 26.3.1", "known_error": "In our only tests with gaps over 1 eV in r²SCAN, on three oxides and TiCoSb, whose gaps reach 2.2 eV, it fell short of all 14 measured coefficients, typically by a third."}, "notes": ["BoltzTraP2 interpolated the bands from 113 k-points that symmetry leaves distinct, and misses further points near the edges by about 1 meV.", "Each mass is that of one parabolic band with as many holes and the same conductivity or Seebeck coefficient.", "The values without an axis are for grains of all orientations side by side.", "While one sign of carrier conducts, the coefficient depends on how the relaxation time changes with energy, and not on its length. The second set of values has scattering in proportion to the density of states, which in doped crystals missed measurements by more, nearly always falling short, and sometimes had the wrong sign.", "Doping only moves the Fermi level in the static crystal's bands, which is crude at 10²¹ per cm³. Phonon drag and polarons are left out, and whether the crystal can be so doped or so heated isn't calculated.", "The remaining notes are on the crystal's structure and ground state.", "The measured crystal that matches it was made under high pressure, and may be only metastable at normal pressure.", "A real form can lie above another if it is made at high pressure or temperature. DFT can also misrank two forms, as r²SCAN puts rutile above anatase, and hcp Co above bcc.", "r²SCAN puts Cu's and Ag's filled d levels too high, so such a compound's gap is typically 0.8 to 1.5 eV too narrow, and can close."], "caution": "Some of these results are doubtful; see the notes after them.", "structure": {"cell": {"a": 7.396, "b": 10.359, "c": 7.048}, "sites": [["Ag", "4a", 0, 0, 0.25], ["Nb", "4b", 0.5, 0, 0.25], ["Nb", "8j", 0.2453, 0.2338, 0], ["O", "8j", 0.0124, 0.1684, 0], ["O", "8j", 0.1097, 0.5744, 0], ["O", "16k", 0.1924, 0.3581, 0.1994]], "relaxed_in": "r²SCAN", "starting_structure": "a measured one from the Crystallography Open Database"}, "values": {"net_doping_per_cm3": [1e+18, 1e+19, 1e+20, 1e+21], "seebeck_coefficient_microvolt_per_K": {"300 K": [722, 524, 327, 144], "600 K": [789, 591, 392, 195], "900 K": [813, 615, 416, 216]}, "seebeck_coefficient_with_scattering_by_density_of_states_microvolt_per_K": {"300 K": [666, 467, 272, 93], "600 K": [744, 545, 347, 156], "900 K": [787, 589, 391, 196]}, "seebeck_coefficient_by_axis_microvolt_per_K": {"a": {"300 K": [713, 515, 318, 132], "600 K": [780, 582, 383, 187], "900 K": [814, 616, 418, 220]}, "b": {"300 K": [723, 525, 328, 145], "600 K": [792, 594, 395, 198], "900 K": [814, 616, 417, 217]}, "c": {"300 K": [728, 529, 333, 147], "600 K": [789, 591, 392, 194], "900 K": [809, 611, 412, 211]}}, "conductivity_over_relaxation_time_1e18_per_ohm_m_s": {"300 K": [0.0066, 0.066, 0.67, 6.8], "600 K": [0.0057, 0.057, 0.57, 5.4], "900 K": [0.0045, 0.045, 0.45, 4.2]}, "conductivity_over_relaxation_time_by_axis_1e18_per_ohm_m_s": {"a": {"300 K": [0.0038, 0.038, 0.38, 3.7], "600 K": [0.003, 0.03, 0.3, 2.8], "900 K": [0.0023, 0.023, 0.23, 2.1]}, "b": {"300 K": [0.011, 0.11, 1.1, 11], "600 K": [0.0095, 0.095, 0.94, 9.0], "900 K": [0.0075, 0.075, 0.75, 7.1]}, "c": {"300 K": [0.0052, 0.052, 0.53, 5.5], "600 K": [0.0046, 0.046, 0.46, 4.4], "900 K": [0.0036, 0.036, 0.36, 3.4]}}, "undoped_seebeck_coefficient_microvolt_per_K": {"900 K": -541}, "undoped_seebeck_coefficient_with_scattering_by_density_of_states_microvolt_per_K": {"900 K": -915}, "undoped_seebeck_coefficient_by_axis_microvolt_per_K": {"a": {"900 K": -908}, "b": {"900 K": -166}, "c": {"900 K": -366}}, "undoped_conductivity_over_relaxation_time_1e18_per_ohm_m_s": {"900 K": 0.00012}, "undoped_conductivity_over_relaxation_time_by_axis_1e18_per_ohm_m_s": {"a": {"900 K": 0.00016}, "b": {"900 K": 0.00012}, "c": {"900 K": 7.3e-05}}, "undoped_carriers_of_each_sign_per_cm3": {"900 K": 6800000000000000.0}, "fermi_level_below_the_valence_band_top_eV": {"300 K": [-0.15, -0.09, -0.03, 0.05], "600 K": [-0.36, -0.24, -0.12, 0.01], "900 K": [-0.59, -0.41, -0.23, -0.04]}, "conductivity_mass_in_electron_masses": {"300 K": [4.3, 4.3, 4.2, 4.2], "600 K": [4.9, 4.9, 5.0, 5.2], "900 K": [6.3, 6.3, 6.3, 6.7]}, "seebeck_mass_in_electron_masses": {"300 K": [5.9, 5.9, 5.9, 5.7], "600 K": [4.9, 4.9, 4.9, 4.6], "900 K": [4.0, 4.0, 3.9, 3.7]}, "highest_power_factor_over_relaxation_time_1e10_W_per_m_K2_s": {"300 K": 14, "600 K": 21, "900 K": 20}, "doping_at_that_power_factor_per_cm3": {"300 K": 1e+21, "600 K": 1e+21, "900 K": 1e+21}, "seebeck_coefficient_at_that_power_factor_microvolt_per_K": {"300 K": 146, "600 K": 195, "900 K": 216}, "gap_of_these_bands_eV": 1.86}, "ground_state": {"method": "r²SCAN", "program": "dft", "energy_above_hull_meV_per_atom": 9, "magnetic_order": "none"}, "notes_on_the_results": {"notes": ["The bands have a gap of 1.86 eV, against a gap of 1.90 eV without spin–orbit coupling.", "Within 0.3 eV of their top, the valence bands have maxima at the zone-boundary point k = (0, 1, 0) (one valley) and at the zone-boundary point k = (0, 1, 0) (one valley, 0.04 eV lower). Here k is in the reciprocal axes of the conventional cell. Valleys with a barrier of under 15 meV between them count as one.", "The undoped values hang on the gap, and the coefficient above all on the assumption that electrons and holes have the same relaxation time. At 900 K they hold only for a perfect crystal, since a real one's defects can outnumber so few carriers. At 900 K the coefficient can be tens of μV/K off, since the sums count no state over 18 kT from the Fermi level. At 300 and 600 K the gap is too wide for the sums to give them.", "The highest power factor is sought among the dopings of 10¹⁷ to 10²¹ per cm³ that give the coefficient the carriers' own sign, and leave the Fermi level within 0.5 eV of the gap. At 600 and 900 K it is still rising at one of those limits.", "The remaining notes are on the crystal's structure and ground state.", "The crystal lies 9 meV per atom above another structure of this formula, one built by analogy with a form of AgTa₃O₈, in space group P2_1/c."]}, "run_times": {"this_property": ["r²SCAN+SOC single point with band energies, 2 runs (24 atoms, 45 k-points): 26 s (bands at 30 k-points) and 60 s (bands at 107 k-points) on 16 vCPUs (AMD EPYC).", "BoltzTraP2, band interpolation and Boltzmann transport (24 atoms, 15 bands, 113 irreducible k-points): 6 s on 4 vCPUs (Intel Xeon).", "BoltzTraP2, band interpolation and search for valleys (24 atoms, 15 bands, 113 irreducible k-points): 2 s on 4 vCPUs (Intel Xeon).", "Together these used 23 vCPU-minutes."]}}